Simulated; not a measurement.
{"formula": "YNi2Si", "space_group": "Pnma", "property": "dilute substitutional solute", "of": {"solute": "Rh"}, "method": {"name": "r²SCAN supercell, relaxed in a fixed cell and corrected for its strain", "program": "dft", "known_error": "In pure non-magnetic metals, plain r²SCAN missed 22 measured heats of solution by 0.13 eV on average and up to 0.5, 32 changes of volume by 0.6 Å³ and up to 3.8, with transition metals' the worst, and 18 bindings with a vacancy by 0.07 eV and up to 0.2, and all three heats at saturation were 0.3 to 0.7 eV too high; no compound was checked."}, "notes": ["One atom of Rh took the place of one of Ni or Si or Y in a supercell of 64 atoms that repeats every 10.8 Å, and the atoms were relaxed in the fixed cell. Each of three unlike sites was calculated."], "caution": "The crystal's structure or ground state is in some doubt; see the notes after the results.", "values": {"replaces": "Ni", "heat_of_solution_from_its_element_eV": -1.01, "chemical_potential_of_the_replaced_atom_for_that_heat_from_its_element_eV": -0.34, "heat_of_solution_at_saturation_eV": 0.22, "change_of_volume_Å3_per_solute_atom": 4.0}, "structure": {"cell": {"a": 7.042, "b": 6.312, "c": 5.413}, "sites": [["Y", "4c", 0.0319, 0.25, 0.1514], ["Ni", "8d", 0.1687, 0.058, 0.5894], ["Si", "4c", 0.3747, 0.25, 0.8484]], "relaxed_in": "r²SCAN", "starting_structure": "a calculated one from the Materials Cloud three-dimensional crystals database, as copied in the data set Massive Atomic Diversity"}, "ground_state": {"method": "r²SCAN", "program": "dft", "energy_above_hull_meV_per_atom": 1, "magnetic_order": "none"}, "notes_on_the_results": {"notes": ["Its heat of solution on Ni is −1.01 eV, counted from fcc Rh (space group Fm-3m), so dissolving it gives off heat. That is for the growth of the host that favours the solute most, with a chemical potential, counted from the element at 0 K, of −0.34 eV for Ni, in equilibrium with solid YNi₄Si from the Materials Project and solid YNiSi (structure by analogy). The heat would be −0.03 eV on Si and 0.92 eV on Y, in the growth that favours each. So those differences needn't be site preferences. The Rh prefers the site of Ni to that of Si by 0.98 eV where the host is grown poorest in Ni or Si, and the site of Ni to that of Si by 1.04 eV where it is poorest in Y. At saturation the heat on Ni is 0.22 eV, with chemical potentials, counted from the elements at 0 K, of −1.23 eV for Rh and −0.34 eV for Ni, in equilibrium with solid YNi₄Si from the Materials Project, solid Y₃Ni₆Si₂ from the Materials Project, solid YNiSi (structure by analogy) and solid Y₃Ni₂Rh₂Si₄ (structure by analogy). That heat depends on how stable solid YNiSi and solid Y₃Ni₂Rh₂Si₄ really are, for which only a predicted structure was used. The higher the heat at saturation, the less dissolves.", "With the Rh on Ni, relaxing moves the nearest atoms: 3 Si by between 0.01 Å inwards and 0.15 Å outwards; 2 Ni by 0.07 Å outwards; 1 Y by 0.06 Å inwards. The Rh ends 0.12 Å off the site, and as nearest neighbours has 3 Si at 2.42 to 2.47 Å, 3 Ni at 2.53 to 2.82 Å and 3 Y at 2.78 to 2.85 Å. By the cell's stress and the host's bulk modulus, each atom of Rh would swell the crystal by 4.0 Å³, or 27% of a mean atom's volume. The solute is set against the supercell relaxed without it, which lies 0.07 eV under the undistorted crystal. The Rh has next to no moment.", "On Si the Rh would change the volume by +3.6 Å³, and has 6 Ni at 2.46 to 2.57 Å and 2 Y at 2.79 Å. On Y it would change the volume by −11.6 Å³, and has 3 Si at 2.39 to 3.27 Å, 10 Ni at 2.76 to 3.19 Å and 1 Y at 3.18 Å.", "No site between the atoms was calculated. Each cell was relaxed again after the Rh had been pushed 0.3 Å off its place, so that no symmetry could hold it. That lowered the cell's energy by 0.06 eV for the lone Rh on Si and 0.04 eV for the lone Rh on Y, and the results above are for those forms. A lower form may still have been missed. Zero-point motion and the entropy of vibrations are left out.", "The remaining notes are on the crystal's structure and ground state.", "Learned potentials relaxed some other structures of this formula and put them higher, and DFT didn't calculate them, so one may still be lower."]}, "run_times": {"this_property": ["Choice of a supercell: 2 s on 16 vCPUs (AMD EPYC).", "r²SCAN single point, 16 runs: from 11 s (16 atoms, 576 k-points) to 5.8 min (64 atoms, 144 k-points) on 16 vCPUs (AMD EPYC), summing to 46 min.", "r²SCAN relaxation in a fixed cell, 11 runs (64 atoms, 3×3×3 k-mesh): from 57 s (4 steps) to 2.9 min (7 steps) on 16 vCPUs (AMD EPYC), summing to 21 min.", "Together these used 18 vCPU-hours.", "Its runs, timed or not, include those on the perfect crystal, but not any shared ones behind its elements' energies and its competing phases."]}}